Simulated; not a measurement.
{"formula": "Ba2PaZrO6", "space_group": "P4/mmm", "property": "optical response and colour of a metal", "method": {"name": "r²SCAN", "program": "dft", "known_error": "In our tests on 21 metals, its reflectance near 633 nm missed the measured one by 4 percentage points in the median, but by 19 to 28 in copper, TiN and AuAl₂, and in an earlier test by 38 in VN."}, "notes": ["The spectrum is that of independent particles, without local fields or spin–orbit coupling. The free electrons' damping isn't calculated, but taken as 0.1 eV. The transitions between bands are smeared by 0.1 eV, and their lifetimes, which would smooth peaks and dips, are left out.", "A reflectance is a flat surface's at normal incidence, and the colour is that of its mirror reflection in daylight. They and ε are means over polarisations. The film is free-standing and has that mean ε, and the sunlight is AM1.5G. The sphere is far smaller than the wavelength, and a value for a range is a mean over photon energy.", "These are the figures of the magnetic order that is given, and can change much with that order. The plasma energy and colour can be far off if the moments are false. Correlation, which makes the electrons of a narrow f band heavier, is left out, so the real plasma energies are probably lower. r²SCAN misplaces the f levels of Pa, so the transitions from or to them are unreliable.", "The lowest plasmon is taken as the first energy at which ε₁ rises through zero with an ε₂ under 2, or under 5 if that zero is sharp. The strongest peak of energy loss can lie far higher.", "The remaining notes are on the crystal's structure and ground state.", "Few compounds of Pa have been made, so a missing competing phase is likelier than usual.", "A partly filled 5f shell has several states in r²SCAN, and a calculation can end in one that is up to 0.1 eV per atom above the lowest, with another gap and another ranking of the magnetic orders.", "r²SCAN can give a metal moments that are too large, or that the real one lacks, and can choose the wrong order."], "caution": "The crystal's structure or ground state is in some doubt; see the notes after the results.", "values": {"unscreened_plasma_energy_of_free_electrons_eV": 1.2, "least_unscreened_plasma_energy_over_polarisations_eV": 0.39, "polarisation_of_plasmon_and_onset": "across c", "lowest_plasmon_eV": 0.89, "interband_onset_eV": null, "width_of_clear_window_above_plasmon_eV": 4.49, "reflectance_percent": {"450 nm": 12, "550 nm": 11, "633 nm": 10, "650 nm": 10}, "permittivity_at_633_nm": {"ε1": 3.8, "ε2": 0.23}, "interband_ε2": {"0.5 eV": 2.0, "0.75 eV": 0.68, "1 eV": 0.45, "1.25 eV": 0.37, "1.5 eV": 0.29, "2 eV": 0.22, "3 eV": 0.31, "5 eV": 0.37}, "colour_CIELAB": {"L*": 40, "a*": -1, "b*": -3, "C*": 3}, "sunlight_absorbed_by_an_opaque_piece_percent": 86, "daylight_through_a_10_nm_film_percent": 95, "width_of_hyperbolic_range_eV": 0.52, "absorption_of_a_small_sphere_in_water_um2_per_um3": {"400 to 700 nm": 1.2, "700 to 1350 nm": 1.8}, "mean_interband_ε2_from_800_to_2500_nm": 0.63}, "structure": {"cell": {"a": 4.349, "c": 8.703}, "sites": [["Ba", "2g", 0, 0, 0.2724], ["Pa", "1c", 0.5, 0.5, 0], ["Zr", "1d", 0.5, 0.5, 0.5], ["O", "2e", 0, 0.5, 0.5], ["O", "2f", 0, 0.5, 0], ["O", "2h", 0.5, 0.5, 0.2614]], "relaxed_in": "r²SCAN", "starting_structure": "a calculated one from the Alexandria database"}, "ground_state": {"method": "r²SCAN", "program": "dft", "energy_above_hull_meV_per_atom": 49, "magnetic_order": "ferromagnetic", "kind_of_order_is_decided_in_this_method": false}, "notes_on_the_results": {"notes": ["The free electrons' plasma energy is 1.20 eV (1.4 across c and 0.4 along c). The plasmon is given for light polarised across c, where the crystal conducts best. With the transitions between bands, the lowest plasmon lies at 0.89 eV, where that polarisation's ε₁ rises through zero and ε₂, with the free electrons' part, is 0.68. By axis, the lowest plasmons are: 0.89 eV across c and none under 8 eV along c.", "Up to 8 eV, the mean ε₂ of the transitions between bands has local peaks of 0.40 at 3.1 eV and 6.2 at 6.6 eV. For light polarised across c, the ε₂ of the transitions between bands is already over 1 at 0.3 eV, the lowest energy that is looked at, so no onset is given. But it falls under 1 higher up. Counting only energies below 5 eV, it stays there longest from 0.68 eV, and that stretch ends at 5.38 eV. It stays under 1 from the plasmon up to 5.38 eV, which is a clear window of 4.49 eV.", "At 633 nm, depending on the polarisation, it reflects 9% across c and 13% along c, a contrast of 4 points.", "Between 0.5 and 5 eV, a small sphere of it in water absorbs with its most prominent peak at 0.69 eV, where its cross-section for each volume is 32 μm² per μm³ and ε is −3.3 + 1.5i for the polarisation that absorbs most. The sphere's plasmon needs ε₁ near −3.5 and a small ε₂.", "From 0.3 eV, the lowest energy that is looked at, to 0.82 eV the crystal is hyperbolic: ε₁ is negative for one polarisation and positive for another, and in both larger in size than ε₂. The loss matters least at 0.63 eV, where ε is −4.7 + 2.0i across c and 3.4 + 1.5i along c. Its upper end is set by the negative ε₁, and just beyond it ε is −0.79 + 0.80i across c.", "The remaining notes are on the crystal's structure and ground state.", "The ground state's moments on protactinium are the spins alone, without the orbital moments that spin–orbit coupling brings. The real moments on protactinium, and their order, may be quite different, or they may vanish.", "The magnetic order is undecided, since the lowest states are too close to rank with confidence.", "r²SCAN puts the filled 5f levels of protactinium too high and the empty ones too low, which can close a gap, and then makes its magnetic order unreliable. Such salts are usually insulators, so the real crystal may well have a gap."]}, "run_times": {"this_property": ["r²SCAN single point with independent-particle optics (10 atoms, 512 k-points, 77 empty bands, k·p interpolation between the k-points, spin-polarised): 52 min on 4 vCPUs (Intel Xeon)."]}}